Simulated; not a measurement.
{"formula": "Li8N2Se", "space_group": "I4_1md", "property": "quasiparticle band gap", "method": {"name": "G₀W₀ from r²SCAN, without phonons or spin–orbit coupling, but for the values that name the coupling", "program": "dft", "known_error": "In our tests on 44 semiconductors without heavy atoms, none an oxide, G₀W₀ from r²SCAN missed the measured band gap by 0.15 eV on average, and was more often too wide."}, "notes": ["For the gap with spin–orbit coupling, each band edge is moved as the coupling moves it in r²SCAN.", "Excitons absorb light below this gap: by some tens of meV in a covalent semiconductor, by up to several tenths of an eV in an oxide, and by 1 to 4 eV where molecular ions or separate groups, such as NO₂⁻ or VO₄³⁻, hold them.", "The DFT code gives the quasiparticle levels, and our own scripts extrapolate them in plane waves and k-points and interpolate them onto a denser mesh of k-points.", "Coordinates of k are in the reciprocal axes of the conventional cell."], "caution": "Some of these results are doubtful; see the notes after them.", "structure": {"cell": {"a": 7.02, "c": 9.897}, "sites": [["Li", "4a", 0, 0, 0], ["Li", "4a", 0, 0, 0.4229], ["Li", "8b", 0, 0.1533, 0.1935], ["Li", "16c", 0.1881, 0.2353, 0.5584], ["N", "8b", 0, 0.2685, 0.3841], ["Se", "4a", 0, 0, 0.7349]], "relaxed_in": "r²SCAN", "starting_structure": "a calculated one from the Materials Project"}, "values": {"band_gap_eV": 3.6, "gap_type": "direct, or nearly so", "valence_top_at": "Γ", "conduction_bottom_at": "Γ", "least_direct_gap_eV": 3.6, "numerical_error_eV": 0.07, "quasiparticle_weight_at_valence_top": 0.75, "quasiparticle_weight_at_conduction_bottom": 0.8, "gap_between_the_same_states_in_r²SCAN_eV": 2.55, "gap_between_the_same_states_with_bare_exchange_eV": 9.6, "band_gap_with_spin_orbit_eV": 3.59, "least_direct_gap_with_spin_orbit_eV": 3.59}, "ground_state": {"method": "r²SCAN", "program": "dft", "energy_above_hull_meV_per_atom": 0, "band_gap_eV": 2.55, "magnetic_order": "none"}, "notes_on_the_results": {"notes": ["Other k-points, in another valley or along a flat band, lie so near an edge in energy that whether the gap is direct is too close to tell. Taken at face value, the valence band is 0.03 eV lower at the zone-boundary point k = (0.5, 0, 0.5) than at Γ.", "On 27 k-points, with the screening and the empty bands cut off at 100 eV, G₀W₀'s gap is an unconverged 3.19 eV. Extrapolating the mesh, from 8 and 27 points, changes that by +0.01 eV. Extrapolating the basis, by runs with harder PAW files and cutoffs of up to 260 eV on a coarser mesh, and by a remainder that is fitted to higher cutoffs in small cells, changes it by +0.40 eV. The numerical error is about ±0.07 eV, mostly from the basis.", "Spin–orbit coupling changes r²SCAN's gap by under 0.02 eV."]}, "run_times": {"this_property": ["G₀W₀@r²SCAN quasiparticle energies with their ground state, 5 runs (22 atoms): from 13 s (4 k-points, 646 bands, 105 eV screening cutoff) to 34 s (3×3×3 k-mesh, 604 bands, 100 eV screening cutoff) on 4 vCPUs, summing to 2.1 min.", "G₀W₀@r²SCAN quasiparticle energies with their ground state (22 atoms, 4 k-points, 2,372 bands, 260 eV screening cutoff): 28 s on 16 vCPUs (AMD EPYC).", "r²SCAN single point with band energies, 2 runs (22 atoms, 75 k-points): 7 s (bands at 1 k-point) and 8 s (bands at 5 k-points) on 4 vCPUs (AMD EPYC).", "r²SCAN+SOC single point with band energies (22 atoms, 75 k-points, with a search for the band edges over many further k-points): 16 s on 16 vCPUs (AMD EPYC).", "Together these used 21 vCPU-minutes."]}}